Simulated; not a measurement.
{"formula": "GdRh2Si2", "space_group": "I4/mmm", "property": "sound speeds, the Debye temperature, and rough estimates of the thermal conductivity", "method": {"name": "Christoffel's equation for sound, starting from the crystal as relaxed in r²SCAN+D3", "program": "dft", "run_in": "r²SCAN+D3", "by_quantity": ["Debye temperature, longitudinal speed of sound, transverse speed of sound: r²SCAN+D3, from the elastic constants"], "in_general": "The elastic constants, from strained cells in the ground state's own method, give the speeds and the Debye temperature. Cahill's model gives the conductivity of a glass, and Slack's formula a rough one for the crystal, with no scattering calculated and the anharmonicity guessed from Poisson's ratio. In our test on 51 measured crystals, with r²SCAN's elastic constants, Slack's was typically off by a factor of 2.6, either way. The ground state's own program gives the stresses. Our own scripts fit the elastic constants to them, and apply the published formulas."}, "values": {"longitudinal_sound_speed_of_a_polycrystal_in_km/s": 5.99, "shear_sound_speed_of_a_polycrystal_in_km/s": 3.48, "Debye_mean_of_the_sound_speeds_in_km/s": 3.85, "highest_sound_speed_in_any_direction_in_km/s": 6.39, "lowest_sound_speed_in_any_direction_in_km/s": 3.07, "acoustic_impedance_of_a_polycrystal_in_MRayl": 51.6, "Debye_temperature_from_the_elastic_constants_in_K": 453, "least_lattice_thermal_conductivity_at_300_K_by_Cahill's_model_in_W/(m_K)": 0.98, "lattice_thermal_conductivity_at_300_K_by_Slack's_formula_in_W/(m_K)": null}, "structure": {"cell": {"a": 4.029, "c": 9.963}, "sites": [["Gd", "2a", 0, 0, 0], ["Rh", "4d", 0, 0.5, 0.25], ["Si", "4e", 0, 0, 0.3771]], "relaxed_in": "r²SCAN+D3", "starting_structure": "a calculated one from the Materials Project"}, "notes_on_the_results": {"notes": ["Sound, from the elastic constants by the DFT code's r²SCAN+D3: in a polycrystal 5.99 km/s lengthwise and 3.48 in shear, from a bulk modulus of 170 GPa, a shear modulus of 104 GPa and a density of 8.61 g/cm³. Its acoustic impedance is 51.6 MRayl.", "The three waves' speeds in km/s are 5.81, 4.05 and 3.52 along a; 5.70, 3.52 and 3.52 along c. Over all directions they range from 3.07 to 6.39.", "Debye temperature: 453 K, from a mean speed of 3.85 km/s, which is over the single crystal's directions and weights the slowest waves most.", "Cahill's model gives 0.98 W/(m K) at 300 K for the conductivity that its lattice would have as a glass, which is roughly the least that it could have.", "In r²SCAN+D3 it is a metal, whose electrons carry and scatter heat, so Slack's estimate is left out."]}, "run_times": {"this_calculation": ["r²SCAN+D3 relaxation in a fixed cell for the elastic constants, 5 runs (10 atoms, 2,023 k-points, spin-polarised): from 88 s (3 steps) to 12 min (4 steps) on 16 vCPUs, summing to 28 min."]}}